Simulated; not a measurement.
{"formula": "Ta4Ru5Ge", "space_group": "P4/mmm", "property": "Mössbauer parameters", "of": {"nucleus": "99Ru"}, "method": {"name": "r²SCAN", "program": "dft", "known_error": "In our tests its isomer shifts missed 11 measured ones by 0.06 mm/s on average, of a range of 1.9."}, "notes": ["The parameters are for atoms at rest. Velocities are for the γ ray of 89.4 keV. The coupling is eQVzz, for the excited level's tabulated quadrupole moment Q of +231 mb (Stone, IAEA, INDC(NDS)-0833, 2021). A site's number counts its element's sites in the structure's order.", "The isomer shift is against Ru metal, from the density at the nucleus by a straight line that is fitted to the measured shifts of 11 sites. Four of those are complex ions, which we calculated in salts of our own choice. We haven't compared this nucleus's calculated couplings with measured ones.", "Spin–orbit coupling is left out, which can move the gradients at and beside Ta. In our tests it moved some heavy elements' by next to nothing, and Bi's in Bi₂Se₃ by over half."], "values": {"sites": {"Ru1": {"isomer_shift_mm_per_s": 0.02, "quadrupole_coupling_mm_per_s": 0.25, "Vzz_1e21_V_per_m2": 3.2, "asymmetry": 0, "Vzz_axis": "along c"}, "Ru2": {"isomer_shift_mm_per_s": 0.03, "quadrupole_coupling_mm_per_s": 0.15, "Vzz_1e21_V_per_m2": 1.94, "asymmetry": 0, "Vzz_axis": "along c"}, "Ru3": {"isomer_shift_mm_per_s": -0.34, "quadrupole_coupling_mm_per_s": -0.29, "Vzz_1e21_V_per_m2": -3.74, "asymmetry": 0, "Vzz_axis": "along c"}}, "mean_isomer_shift_mm_per_s": -0.12}, "structure": {"cell": {"a": 3.042, "c": 16.524}, "sites": [["Ta", "2g", 0, 0, 0.1037], ["Ta", "2g", 0, 0, 0.3076], ["Ru", "1c", 0.5, 0.5, 0], ["Ru", "2h", 0.5, 0.5, 0.2106], ["Ru", "2h", 0.5, 0.5, 0.4106], ["Ge", "1b", 0, 0, 0.5]], "relaxed_in": "r²SCAN", "starting_structure": "a calculated one from the Alexandria database"}, "ground_state": {"method": "r²SCAN", "program": "dft", "energy_above_hull_meV_per_atom": 93, "magnetic_order": "none"}, "notes_on_the_results": {"notes": ["At Ru1, a coarser mesh of k-points changes the quadrupole coupling by 0.01 mm/s.", "By Löwdin's projections, Ru1's d orbitals hold 7.34 electrons, and dxy + dx²−y² − (dxz + dyz)/2 − dz² is −0.10, with z along the axis of Vzz; Ru2's d orbitals hold 7.33 electrons, and dxy + dx²−y² − (dxz + dyz)/2 − dz² is −0.08, with z along the axis of Vzz; Ru3's d orbitals hold 7.46 electrons, and dxy + dx²−y² − (dxz + dyz)/2 − dz² is −0.05, with z along the axis of Vzz. These counts move charge from anions to cations, so they compare only between sites with like neighbours, and to about 0.03 electron. A positive imbalance makes Vzz more positive, but uneven p orbitals, which aren't counted, often outweigh it."]}, "run_times": {"this_property": ["r²SCAN single point with electric field gradients, 2 runs (10 atoms): 11 s (1,350 k-points) and 19 s (2,646 k-points) on 16 vCPUs (AMD EPYC).", "r²SCAN single point (10 atoms, 576 k-points): 16 s on 4 vCPUs (AMD EPYC).", "Together these used 9.1 vCPU-minutes."]}}